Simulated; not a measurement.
{"formula": "EuAu3(CN)6·3H2O", "space_group": "P6_3/mcm", "property": "electric field gradients and quadrupole couplings", "method": {"name": "r²SCAN+rVV10", "program": "dft", "known_error": "These runs use the DFT code's usual PAW data, as the ground state did."}, "notes": ["The gradients are for atoms at rest. Vzz is the tensor's principal value of largest size. A coupling is the size of eQVzz/h, for the isotope's tabulated quadrupole moment Q (Stone, IAEA, INDC(NDS)-0833, 2021).", "Spin–orbit coupling is left out, which can move the gradients at and beside Eu and Au. In our tests it moved some heavy elements' by next to nothing, and Bi's in Bi₂Se₃ by over half.", "The gradients are those of the magnetic state, whose order, uneven filling of the orbitals or slight distortion can give a site a gradient or an asymmetry that the structure's symmetry forbids. Where it makes a site's atoms differ, the largest is given. An NQR line leaves out the hyperfine field of that order, which would split it.", "Our tests had no ²H, and no ¹⁴N in a molecule. Where water or a CH₃, NH₃ or NH₄ group turns, a measured coupling is an average, and can be far smaller.", "The remaining notes are on the crystal's structure and ground state.", "r²SCAN can make the volume of a compound of divalent Eu 5% too small. It also binds trivalent Eu too weakly, by about 0.6 eV for each Eu atom beyond its usual error, in our test against measurement."], "caution": "Some of these results are doubtful; see the notes after them.", "structure": {"cell": {"a": 6.277, "c": 19.092}, "sites": [["Eu", "2a", 0, 0, 0.25], ["Au", "6f", 0.5, 0, 0], ["C", "12k", 0.361, 0, 0.0932], ["O", "6g", 0.6173, 0, 0.25], ["N", "12k", 0.2767, 0, 0.1473], ["H", "12k", 0.4755, 0, 0.7093]], "relaxed_in": "r²SCAN+rVV10", "starting_structure": "a measured one from the Crystallography Open Database"}, "values": {"sites": {"Eu": {"Vzz_1e21_V_per_m2": null}, "Au": {"Vzz_1e21_V_per_m2": -80.2, "asymmetry": 0.1, "Vzz_axis": "towards a neighbouring C", "isotope": "197Au", "quadrupole_coupling_size_MHz": 1061, "highest_NQR_line_MHz": 531}, "C": {"Vzz_1e21_V_per_m2": -5.89, "asymmetry": 0.07}, "O": {"Vzz_1e21_V_per_m2": -14.9, "asymmetry": 0.7, "isotope": "17O", "quadrupole_coupling_size_MHz": 9.21, "highest_NQR_line_MHz": 2.56}, "N": {"Vzz_1e21_V_per_m2": -7.18, "asymmetry": 0.07, "isotope": "14N", "quadrupole_coupling_size_MHz": 3.55, "highest_NQR_line_MHz": 2.72}, "H": {"Vzz_1e21_V_per_m2": 3.8, "asymmetry": 0.14, "isotope": "2H", "quadrupole_coupling_size_MHz": 0.263, "highest_NQR_line_MHz": 0.206}}}, "ground_state": {"method": "r²SCAN+rVV10", "program": "dft", "energy_above_hull_meV_per_atom": 274, "magnetic_order": "ferromagnetic", "kind_of_order_is_decided_in_this_method": false}, "notes_on_the_results": {"notes": ["In 10²¹ V/m², Vzz comes out as +3.54 (asymmetry 0.41) at Eu. That isn't given as a value, since the f shell isn't half full, and this calculation can't be relied on for which of its orbitals are filled.", "Among the atoms of Au, Vzz lies along 6 different directions.", "By Löwdin's projections in the DFT code, Au's d orbitals hold 9.46 electrons, and dxy + dx²−y² − (dxz + dyz)/2 − dz² is +0.39, with z along the axis of Vzz. These counts move charge from anions to cations, so they compare only between sites with like neighbours, and to about 0.03 electron. A positive imbalance makes Vzz more positive, but uneven p orbitals, which aren't counted, often outweigh it.", "The gradient at Au is less sure than the known error says. Those of linear gold(I) were 11 to 38% too small, and those of square-planar gold(III) up to 1.9 mm/s off, most of all where the measured one is near zero.", "At C, O, N and H, a coarser mesh of k-points may change the gradient by up to a quarter, or by 0.04 × 10²¹ V/m² where it is small.", "The remaining notes are on the crystal's structure and ground state.", "Its volume ends 7% smaller than in the measured structure from which it began.", "Its Eu has a moment of about 6 μB, which marks it as trivalent, or nearly so. The real trivalent ion has no moment in its ground state, since its orbital moment, which is left out here, cancels its spin. r²SCAN+rVV10 also puts its one empty majority-spin 4f level at or just above the Fermi level, which closes any real gap or makes it far too narrow.", "The magnetic order is undecided, since the lowest states are too close to rank with confidence.", "A distortion to a lower symmetry shifts atoms by up to 0.02 Å, which is averaged out in the structure that is given.", "The ground state's Fermi level lies about 0.2 eV below a gap of about 1.7 eV, with 2 holes between them for every 50 atoms. A functional without exact exchange, or a high symmetry, can spread out a carrier that the real crystal traps. r²SCAN puts europium's filled 4f states too high, which often closes a gap, and then makes its magnetic order unreliable. In that functional the crystal's electrons nearly fill whole bands, so the real one may well be a semiconductor.", "r²SCAN+rVV10 can choose the wrong magnetic order in a metal."]}, "run_times": {"this_property": ["r²SCAN+rVV10 single point with electric field gradients (100 atoms, 84 k-points, spin-polarised): 7.7 min on 16 vCPUs (Intel Xeon).", "r²SCAN+rVV10 single point with electric field gradients on a coarser k-mesh as a check (100 atoms, 48 k-points, spin-polarised): 4.1 min on 16 vCPUs (Intel Xeon).", "r²SCAN+rVV10 single point (100 atoms, 72 k-points, spin-polarised): 12 min on 16 vCPUs (AMD EPYC).", "Together these used 6.4 vCPU-hours."]}}